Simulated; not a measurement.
{"formula": "TbCuB5O10", "space_group": "Ibam", "property": "orbital make-up of the electronic states", "method": {"name": "r²SCAN+U (U = 3 eV on Cu), with Löwdin's projections of the states", "program": "our DFT code", "known_error": "In our tests on eleven compounds of Cr to Ni, VASP's U, which acts on other orbitals than our DFT code's, gave the d states 1 to 9 points more of the valence edge, in one made the lowest empty state another band's, and moved the d states' centre up by up to 0.4 eV and the anion's p down by up to 0.6 in the five where those were compared, while another choice of orbitals often changes a share by 10 to 60% of itself."}, "notes": ["Our DFT code projects the states on free atoms' orbitals, made orthogonal by Löwdin's method, and our own script averages over energy, so counts and shares are approximate.", "A shell's centre is the mean energy of the middle 80% of its filled states, over all its element's atoms, and its marks are the means around their 10% and 90% points. Its count includes its share of the bonds, so a formally empty shell has one too.", "What a shell has below the lowest energy that is counted, as in the 2s bands of N, O and F, is left out, so its count can be short.", "Energies are from the valence-band top, and states are counted down to −12 eV. A shell may have gaps between its marks, so its centre is a mean and needn't be a level. Weight in a distant band can pull a mark far out, and the centre too.", "The U lowers the filled states of the shell that it acts on and raises the empty ones, so these figures depend on its size.", "The shares of the highest filled and the lowest empty state are means over any states that are degenerate with them. Those within 0.3 eV can differ, since a flatter band nearby can outweigh that state.", "The rest of the states lies in shells that aren't named, such as most elements' outer s, or in no orbital, as between the atoms. Most metals' empty p shells aren't projected on, so their neighbours' counts and shares take in part of that weight.", "The d shell of Tb is wide enough to take in part of the neighbours' states, so its weight in the filled states can be too high.", "The remaining notes are on the crystal's structure and ground state.", "A measured crystal that otherwise matches it is reported with a distortion to a lower symmetry, which the calculated one lacks.", "Tb is calculated as trivalent, with its 4f electrons held in the core, so their moment and levels are left out. Its PAW file is pslibrary's, regenerated with an added f projector that was set by agreement with VASP.", "Tb's filled 4f level can really lie above the anions' bands, and narrow the gap greatly.", "In our tests on ten oxides and oxychlorides of divalent Cu, the gap in r²SCAN with a U missed measured ones by 0.4 eV on average, and was from 1.0 too narrow to 0.4 too wide.", "r²SCAN+U can choose the wrong magnetic order, or give one to a crystal that really has none."], "caution": "The crystal's structure or ground state is in some doubt; see the notes after the results.", "structure": {"cell": {"a": 6.253, "b": 8.468, "c": 12.719}, "sites": [["Tb", "4a", 0, 0, 0.25], ["Cu", "4c", 0, 0, 0], ["B", "4b", 0.5, 0, 0.25], ["B", "16k", 0.1163, 0.3105, 0.0979], ["O", "8j", 0.1508, 0.3785, 0], ["O", "16k", 0.0609, 0.1584, 0.1094], ["O", "16k", 0.1485, 0.4059, 0.1856]], "relaxed_in": "r²SCAN+U (U = 3 eV on Cu)", "starting_structure": "a measured one from the Crystallography Open Database"}, "values": {"filled_shells": {"Tb 5d": {"electrons_per_atom": 1.1, "centre_eV": -3.79, "lower_mark_eV": -6.6, "upper_mark_eV": -1.6}, "Cu 3d": {"electrons_per_atom": 9.2, "centre_eV": -3.04, "lower_mark_eV": -5.4, "upper_mark_eV": -1.0}, "B 2p": {"electrons_per_atom": 1.1, "centre_eV": -5.59, "lower_mark_eV": -8.3, "upper_mark_eV": -2.7}, "O 2p": {"electrons_per_atom": 4.9, "centre_eV": -3.58, "lower_mark_eV": -7.6, "upper_mark_eV": -1.1}}, "shares_within_0.3_eV_of_the_valence_band_top_percent": {"O 2p": 77, "Cu 3d": 18, "Tb 5d": 1, "B 2p": 1, "the rest": 4}, "shares_within_0.3_eV_of_the_conduction_band_bottom_percent": {"Cu 3d": 69, "O 2p": 25, "B 2p": 1, "the rest": 5}, "shares_of_the_highest_filled_state_percent": {"O 2p": 82, "Cu 3d": 16, "the rest": 2}, "shares_of_the_lowest_empty_state_percent": {"Cu 3d": 69, "O 2p": 24, "B 2p": 1, "the rest": 5}, "other_spins_edge_below_the_valence_band_top_eV": 0.2, "other_spins_edge_above_the_conduction_band_bottom_eV": 2.91, "top_and_bottom_have_opposite_spins": true}, "ground_state": {"method": "r²SCAN+U", "program": "our DFT code", "energy_above_hull_meV_per_atom": 27, "magnetic_order_without_4f_moments": "ferromagnetic", "kind_of_order_is_decided_in_this_method": false}, "notes_on_the_results": {"notes": ["The remaining notes are on the crystal's structure and ground state.", "The crystal's relaxation began in space group Iba2 with 34 atoms in the primitive cell, and ended within 0.03 Å of the higher symmetry of space group Ibam.", "The magnetic order is undecided, since the lowest states are too close to rank with confidence.", "The electrons with a U may settle in several states, and this is the lowest that a search found in this cell."]}, "run_times": {"this_property": ["Our DFT code, r²SCAN+U single point with density of states (34 atoms, 5×5×5 k-mesh, 11×11×11 k-mesh for the density of states, spin-polarised): 2.6 min on 16 vCPUs (AMD EPYC)."]}}